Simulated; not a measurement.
{"formula": "Rb2CuVS4", "space_group": "Fddd", "property": "relaxed structure and ground state", "method": {"name": "revPBE", "program": "dft", "in_general": "The crystal is relaxed with density functional theory in a plane-wave PAW code, using revPBE, a GGA functional, with spin. DFT starts from a learned potential's guess (PET-MAD or PET-OMat) where that lies near the starting structure, and from the starting structure too where the guess goes far. A few collinear magnetic orders are tried wherever a moment survives, and the relaxation keeps the starting symmetry unless such an order lowers it. All this is at 0 K, for perfectly ordered crystals, without zero-point energy, spin–orbit coupling, a Hubbard U or long-range dispersion forces."}, "structure": {"origin_choice": 2, "cell": {"a": 5.512, "b": 14.085, "c": 24.868}, "sites": [["Rb", "16g", 0.125, 0.125, 0.4487], ["Cu", "8a", 0.125, 0.125, 0.125], ["V", "8b", 0.125, 0.125, 0.625], ["S", "32h", 0.1043, 0.2848, 0.9255]], "relaxed_in": "revPBE", "starting_structure": "a measured one from the Crystallography Open Database", "before_relaxation": {"space_group": "Fddd", "origin_choice": 2, "cell": {"a": 5.448, "b": 13.31, "c": 23.431}, "sites": [["Rb", "16g", 0.125, 0.125, 0.4469], ["Cu", "8a", 0.125, 0.125, 0.125], ["V", "8b", 0.125, 0.125, 0.625], ["S", "32h", 0.105, 0.2802, 0.9284]]}}, "values": {"volume_Å3_per_atom": 30.17, "density_g_per_cm3": 2.85, "formation_energy_eV_per_atom": -1.021, "band_gap_eV": 1.25, "least_direct_gap_eV": 1.5, "magnetic_order": "none"}, "measured": ["Measured at 293 K: a = 5.448 Å, b = 13.310 Å and c = 23.431 Å (Rumpf et al., European Journal of Solid State and Inorganic Chemistry 34, 1187, 1997; COD 4030899). The relaxed volume is 13.6% larger. In the measured cell, the relaxed fractional coordinates put every atom within 0.10 Å of its measured place."], "notes_on_the_results": {"notes": ["Relaxed Rb₂CuVS₄: space group Fddd, 16 atoms in the primitive cell, 30.17 Å³ per atom, 2.85 g/cm³", "Neighbours: Rb has 8 S at 3.52 to 3.82 Å. Cu has 4 S at 2.33 Å and 2 V at 2.76 Å [CuS₄ tetrahedron, angles 100 to 115°]. V has 4 S at 2.19 Å and 2 Cu at 2.76 Å [VS₄ tetrahedron]. S has 1 V at 2.19 Å, 1 Cu at 2.33 Å (V–S–Cu 75°) and 4 Rb at 3.52 to 3.82 Å.", "Formation energy: −1.021 eV per atom, from bcc Rb (space group Im-3m), fcc Cu (space group Fm-3m), bcc V (space group Im-3m) and orthorhombic S₈ (space group Fddd).", "Magnetism: no moments survive from a start with parallel spins.", "Band gap (revPBE): 1.25 eV, indirect, from a point near k = (0.5, 0, 0) to Γ. The least direct gap is 1.50 eV, at a point near k = (0.44, 0, 0). Here k is in the reciprocal axes of the conventional cell."]}, "run_times": {"this_calculation": ["revPBE single point, 2 runs (16 atoms): 9 s (20 k-points, spin-polarised) and 12 s (80 k-points) on 4 vCPUs (AMD EPYC).", "revPBE relaxation (16 atoms, 20 k-points, 6 steps): 12 s on 4 vCPUs (AMD EPYC).", "revPBE single point with band energies (16 atoms, 20 k-points, bands at 64 k-points): 9 s on 16 vCPUs (AMD EPYC).", "revPBE single point with band energies, 2 runs (16 atoms, 20 k-points): 12 s (bands at 14 k-points) and 17 s (bands at 22 k-points) on 4 vCPUs (AMD EPYC).", "Together these used 6.5 vCPU-minutes."]}}